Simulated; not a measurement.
{"formula": "Cu4Te3S", "space_group": "Pmn2_1", "property": "Bader charges", "method": {"name": "r²SCAN, with Bader's analysis of the density", "program": "our DFT code", "known_error": "In our tests on over 100 crystals, our DFT code's and VASP's mean charges of an element differed by 0.01 e in the median, and by about 0.3 e at most, in perchlorates, where our DFT code's match a calculation with all the electrons."}, "notes": ["A Bader charge is not an oxidation state: in a salt it's usually smaller, and in an alloy it also counts how the atoms share the space.", "Our own script averages the atoms' charges, and gives any maximum of the density on a bond between two like atoms of a non-metal or metalloid to those atoms.", "Electrons between the atoms, as in an electride, count as an atom's unless the density has a maximum there.", "The values leave out spin–orbit coupling."], "structure": {"cell": {"a": 7.835, "b": 6.733, "c": 6.873}, "sites": [["Cu", "2a", 0, 0.1273, 0], ["Cu", "2a", 0, 0.8304, 0.4567], ["Cu", "4b", 0.2277, 0.6839, 0.9994], ["Te", "2a", 0, 0.1628, 0.6325], ["Te", "4b", 0.2498, 0.6686, 0.6325], ["S", "2a", 0, 0.8262, 0.1336]], "relaxed_in": "r²SCAN", "starting_structure": "a calculated one from the Alexandria database"}, "values": {"mean_charges_e": {"Cu": 0.33, "Te": -0.19, "S": -0.75}, "mean_basin_volumes_Å3": {"Cu": 15.3, "Te": 32.4, "S": 23.0}}, "ground_state": {"method": "r²SCAN", "program": "our DFT code", "energy_above_hull_meV_per_atom": 41, "magnetic_order": "none"}, "run_times": {"this_property": ["Our DFT code, r²SCAN single point with Bader charges (16 atoms, 250 k-points): 39 s on 16 vCPUs (AMD EPYC)."]}}